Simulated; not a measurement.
{"formula": "Lu4O4Se3", "space_group": "Amm2", "property": "refractive index and optical absorption", "method": {"name": "r²SCAN by independent particles, moved to HSE06's gap, without excitons, local fields, phonons or spin–orbit coupling", "program": "dft", "known_error": "In our tests on 54 crystals with direct gaps over 1.2 eV, it missed the refractive index measured below the gap by 3% on average, while Abbe numbers were about a quarter too high, and absorption near the edge was often only half the measured."}, "notes": ["Local fields, which are strong in a molecule or a molecular ion, would lower the index most along its bonds, and can halve the birefringence.", "r²SCAN puts lutetium's filled 4f level too high, so it may form the valence top here or mix into it, where a real crystal's doesn't.", "The onsets share the error of HSE06's gap. In our tests on 150 semiconductors to which it gave 1 to 4 eV, HSE06 missed the measured gap by 0.3 eV on average, and was up to about 1 eV too narrow in ionic ones.", "Coordinates of k are in the reciprocal axes of the conventional cell.", "The remaining notes are on the crystal's structure and ground state.", "The gap in r²SCAN is typically 20 to 30% too narrow, by our tests."], "caution": "Some of these results are doubtful; see the notes after them.", "structure": {"cell": {"a": 8.221, "b": 3.746, "c": 12.145}, "sites": [["Lu", "2a", 0, 0, 0], ["Lu", "2b", 0.5, 0, 0.0145], ["Lu", "4c", 0.2387, 0, 0.6742], ["O", "2a", 0, 0, 0.5879], ["O", "2b", 0.5, 0, 0.6118], ["O", "4c", 0.2454, 0, 0.0788], ["Se", "2a", 0, 0, 0.3121], ["Se", "4c", 0.3513, 0, 0.3478]], "relaxed_in": "r²SCAN", "starting_structure": "a calculated one from the Alexandria database"}, "values": {"refractive_index_at_long_wavelengths": 2.81, "electronic_permittivity": 7.89, "refractive_index_at_589_nm": 3.69, "refractive_index_at_589_nm_by_polarisation": {"along a": 5.42, "along b": 2.46, "along c": 2.32}, "birefringence_at_long_wavelengths": 1.36, "birefringence_at_589_nm": 3.101, "abbe_number": null, "onset_of_direct_absorption_at_1_per_μm_eV": 2.26, "onset_above_band_gap_eV": 0.46, "onset_of_direct_absorption_at_10_per_μm_eV": 2.33, "direct_absorption_at_589_nm_per_μm": 0.013, "efficiency_of_an_ideal_solar_cell_0.5_μm_thick_by_direct_absorption_percent": 13.4}, "ground_state": {"method": "r²SCAN", "program": "dft", "energy_above_hull_meV_per_atom": 27, "magnetic_order": "none"}, "notes_on_the_results": {"notes": ["Every transition is moved up by 0.48 eV, which makes the least direct gap 1.80 eV, as in HSE06. That is also its band gap.", "The transition across r²SCAN's least direct gap, at the zone-boundary point k = (0.5, 0, 0), is forbidden or nearly so: its Kane energy 2|p|²/m is under 0.01 eV. The first transition at that point whose mean Kane energy is 1 eV or more lies 0.48 eV higher.", "Direct absorption that is under 1 per μm, but can still matter in a thick piece, begins at the least direct gap of 1.80 eV.", "Some polarisation reaches 1 per μm at 2.25 eV, and at 4.12 eV all of them do, a spread of 1.87 eV. By axis, it is first reached at 2.25 eV along a, 3.24 eV along b and 4.12 eV along c.", "Up to 9 eV, the mean ε₂, smoothed by 0.1 eV, has peaks of 21 at 2.5 eV and 8.7 at 7.4 eV.", "Light of 589 nm lies above the direct gap, so the index there is the real part of a complex one, which we haven't tested and which can change fast with the wavelength. The mean index rises by 0.3351 from 656 to 486 nm, for an Abbe number of 8.1, which doesn't count, since the crystal absorbs at or near those wavelengths.", "Sunlight (AM1.5G) offers 19.7 mA/cm² above the band gap of 1.80 eV, of which a film 500 nm thick on a mirror, with no reflection at its front, absorbs 9.8. With only the radiative loss of a perfect absorber with that gap, a film's efficiency would be 13.4%."]}, "run_times": {"this_property": ["HSE06 single point with band energies (11 atoms, 96 k-points, bands at 4 k-points): 48 s on 16 vCPUs (Intel Xeon).", "r²SCAN single point with independent-particle optics (11 atoms, 96 k-points, 145 bands, k·p interpolation between the k-points): 2.5 min on 4 vCPUs (Intel Xeon).", "r²SCAN single point with independent-particle optics (11 atoms, 96 k-points, 1 k-point for the optics, 36 empty bands): 39 s on 4 vCPUs (Intel Xeon).", "Together these used 26 vCPU-minutes."]}}